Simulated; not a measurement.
{"formula": "Cu2O", "space_group": "Fd-3m", "property": "electronic permittivity and Born charges", "method": {"name": "HSE06 perturbation theory, with the ions held, on the structure from r²SCAN", "program": "dft", "known_error": "In our tests of HSE06 on 19 crystals without moments, the electronic permittivity was typically 2% from the measured one, and at worst 35% too low."}, "notes": ["The indices and the reflectance, at normal incidence, hold well below the gap and above the vibrations, and the polarisability is by Clausius and Mossotti's relation.", "Tensors have x along a and y in the plane of a and b, and a Born tensor is that of the atom at its site's listed position, with a row for each direction of the field.", "The structure's stability wasn't tested in HSE06.", "The remaining notes are on the crystal's structure and ground state.", "r²SCAN binds monovalent Cu in oxides too weakly against divalent Cu and the metal, by about 0.1 eV for each Cu atom in our test against measurement. So it makes Cu₂O unstable against CuO and Cu, though the real one is stable.", "r²SCAN puts Cu's and Ag's filled d levels too high, so such a compound's gap is typically 0.8 to 1.5 eV too narrow, and can close."], "caution": "Some of these results are doubtful; see the notes after them.", "structure": {"origin_choice": 2, "cell": {"a": 8.374}, "sites": [["Cu", "16c", 0, 0, 0], ["O", "8a", 0.125, 0.125, 0.125]], "relaxed_in": "r²SCAN", "starting_structure": "a calculated one from the Open Quantum Materials Database"}, "values": {"electronic_permittivity": 2.72, "refractive_index": 1.65, "principal_refractive_indices": [1.649, 1.649, 1.649], "birefringence": 0.0, "reflectance_below_the_gap": 0.06, "electronic_polarisability_Å3_per_formula_unit": 6.38, "electronic_permittivity_tensor": [[2.72, 0, 0], [0, 2.72, 0], [0, 0, 2.72]], "born_charges_e": [{"site": "Cu", "mean": 0.46, "tensor": [[0.46, 0.44, 0.44], [0.44, 0.46, 0.44], [0.44, 0.44, 0.46]]}, {"site": "O", "mean": -0.91}]}, "measured": ["Measured on Cu2O (Pn-3m): electronic permittivity 6.46.", "Measured on Cu2O (Pn-3m): electronic permittivity 6.2 (298 K).", "Measured on Cu2O (phase not stated): electronic permittivity 6.46 (at 5 K or lower).", "Measured on Cu2O (Pn-3m): refractive index 2.787 (at 589 nm).", "Measured on Cu2O (Pn-3m): refractive index 2.94 (at 632.8 nm).", "Measured on Cu2O (cuprite, Pn-3m): refractive index 2.8."], "ground_state": {"method": "r²SCAN", "program": "dft", "energy_above_hull_meV_per_atom": 241, "magnetic_order": "none"}, "notes_on_the_results": {"notes": ["Where the gap without exact exchange is narrow or closed, as it is here, HSE06's electronic permittivity can be far off.", "The remaining notes are on the crystal's structure and ground state.", "Another structure of this formula, a measured one (COD 9007497) in space group Pn-3m, lies 215 meV per atom below the crystal."]}, "run_times": {"this_property": ["HSE06 single point (6 atoms, 4×4×4 k-mesh): 13 s on 16 vCPUs (AMD EPYC).", "HSE06 DFPT permittivity and Born charges with their ground state (6 atoms, 4×4×4 k-mesh): 69 s on 16 vCPUs (AMD EPYC).", "Together these used 22 vCPU-minutes."]}}